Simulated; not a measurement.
{"formula": "BaAg2Sn", "space_group": "R-3m", "property": "electric field gradients and quadrupole couplings", "method": {"name": "r²SCAN", "program": "dft", "known_error": "In our tests on 74 crystals, 83 quadrupole couplings of various elements lay typically 10% from the measured ones, and within 25% four times in five, though small ones can be far off."}, "notes": ["The gradients are for atoms at rest. Vzz is the tensor's principal value of largest size. A coupling is the size of eQVzz/h, for the isotope's tabulated quadrupole moment Q (Stone, IAEA, INDC(NDS)-0833, 2021).", "Spin–orbit coupling is left out, which can move the gradients at and beside Sn. In our tests it moved some heavy elements' by next to nothing, and Bi's in Bi₂Se₃ by over half."], "caution": "Some of these results are doubtful; see the notes after them.", "values": {"sites": {"Ba": {"Vzz_1e21_V_per_m2": -5.93, "asymmetry": 0.0, "Vzz_axis": "along c (towards a neighbouring Ag)", "isotope": "137Ba", "quadrupole_coupling_size_MHz": 33.8, "highest_NQR_line_MHz": 16.9}, "Ag": {"Vzz_1e21_V_per_m2": 13.3, "asymmetry": 0.0}, "Sn": {"Vzz_1e21_V_per_m2": -5.81, "asymmetry": 0.0}}}, "structure": {"cell": {"a": 4.847, "c": 16.863}, "sites": [["Ba", "3a", 0, 0, 0], ["Ag", "6c", 0, 0, 0.199], ["Sn", "3b", 0, 0, 0.5]], "relaxed_in": "r²SCAN", "starting_structure": "a calculated one from the Alexandria database"}, "ground_state": {"method": "r²SCAN", "program": "dft", "energy_above_hull_meV_per_atom": 78, "magnetic_order": "none"}, "notes_on_the_results": {"notes": ["At Ag and Sn, a coarser mesh of k-points may change the gradient by up to a quarter, or by 0.04 × 10²¹ V/m² where it is small.", "The remaining notes are on the crystal's structure and ground state.", "Another structure of this formula, one from Alexandria in space group Pnma, lies 17 meV per atom below the crystal."]}, "run_times": {"this_property": ["r²SCAN single point with electric field gradients, 2 runs (4 atoms): 14 s (10,976 k-points) and 16 s (4,500 k-points) on 16 vCPUs."]}}